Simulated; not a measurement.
{"step": "SiHCl3* → SiHCl2* + Cl*", "covered_by": "Si*, 18 in the cell, or 16.1 a nm²", "face": "CoSi₂(111)", "about": "Part of a network of reactions for the thermal atomic layer deposition of CoSi2 on itself. The slab was cut from the crystal at rev-vdW-DF2's lattice (a = 5.349 Å), and is 10.7 Å thick, with its lowest 50% of atoms held and Si outermost. In rev-vdW-DF2 it had the lowest surface energy of 18 endings of 9 low-index faces that aren't polar, each in its smallest cell, at chemical potentials midway between those of the film's equilibria with its two neighbouring solids. In rev-vdW-DF2's tests of this slab with Cl, CO and an adatom, a finer k-mesh than the energies' moved an energy of adsorption by up to 0.02 eV (1.6%), a wider cell (where the site was the same) by 0.01 eV (1.2%), and more held layers by 0.09 eV (7.5%), where the percentages are of those energies' mean size.", "method": "Plane-wave PAW DFT in our DFT code. rev-vdW-DF2 made the structures and vibrations, from starts that learned potentials proposed, and r²SCAN+rVV10, optB88-vdW and RPBE are single points on those structures. optB88-vdW is close kin to rev-vdW-DF2, so their agreement shows little. RPBE has no dispersion, so it binds large fragments too weakly, to the slab and to each other. A star marks what is adsorbed. Energies are electronic, with no zero-point energy unless they say so. PET-MAD ran with D3 dispersion. The slab is Co36Si72, with its lowest 54 atoms held, in a cell of 1.12 nm² by 32.5 Å, with a dipole correction. Its k-mesh is 2×2 shifted for structures and 3×3 shifted for energies, which are extrapolated from a Gaussian smearing of 0.2 eV. Each energy had a search for lower electronic states. rev-vdW-DF2's also tested for a magnet, and the other methods have spin only where it found one. In a bond or a structure the slab's atoms are marked (s) and the layer's (l), and z is from the slab's highest atom under the layer alone. Atoms count as bonded within 1.22 times the sum of their covalent radii plus 0.1 Å, and hollows of different stacking aren't told apart. Wavenumbers are with the slab held still, so by the reduced mass the stretch of a bond to one of its atoms is too low, by up to about half where that atom is much the lighter. The layer is held still too, so the stretch of a heavy atom's bond to one of its light atoms can be several times too low. The layer serves as the surface. Its atoms stay near their places in the lowest arrangement found in which all touch the slab, and none of the slab's moves by over about 1.8 Å. Each energy is taken against that layer alone. Whatever the equation names is added to the whole layer. Whether such a layer would form, or last at a process's temperature, isn't tested here. Each reactant and product is at its lowest found, in a cell of its own with the whole layer. But SiHCl3* was sought by landing the free molecule, so a lower form may lie behind a barrier. A path may pass through such a form, and the values still count from the given one.", "the_layer_alone_in_rev-vdW-DF2": {"copies_by_their_bonds": {"Si to 1 Si": 9, "Si to 1 Co and 3 Si": 9}, "contacts_of_bonding_length_between_copies": {"Si–Si": 27}}, "search": "The learned potential PET-MAD began 18 scans and 40 guesses with the bonds half made, and refined the lowest. DFT tried 2 of its lowest paths, and a lower one may exist. Moves between sites are taken to be faster than the step.", "known_errors": ["Against 15 barriers of small molecules on Ru, Rh, Ir and NiAl, derived from measurements (three are those of functionals that match molecular beams, one of them RPBE), the mean absolute error was 0.41 eV (46% of the mean size) in rev-vdW-DF2, 0.50 (55%) in r²SCAN+rVV10, 0.35 (39%) in optB88-vdW and 0.16 (18%) in RPBE. On average rev-vdW-DF2 put the 7 from the gas 0.56 eV (77%) too low, the 5 splittings on the surface 0.29 eV (31%) too low and the 3 recombinations 0.28 eV (22%) too high. In rev-vdW-DF2, 29 differences between them of over 0.2 eV (0.87 on average) were 58% off, and 86% had the right sign. So rev-vdW-DF2 missed our pass mark (0.2 eV and 25%, with differences under 50% off and 85% right in sign). RPBE met it. Trends between faces are barely tested. No measured case had a halogen, a precursor or a large ligand, or was on Mo or a silicide.", "That check is of clean faces. Among spectators only two values were checked, water's binding among O on Ru and CO's barrier to burning among O on Rh (with 0.44 of a layer, against the measured 0.5), and the mean absolute error was 0.18 eV (20% of the mean size) in rev-vdW-DF2, 0.33 (37%) in r²SCAN+rVV10, 0.18 (21%) in optB88-vdW and 0.27 (30%) in RPBE. These are too few for a pass.", "A lower arrangement may exist. A fragment that is no step's reactant has seldom had such a start.", "Of 161 random states and tops on covered faces, a search twice as long from another seed found one lower by over 0.1 eV for 29 (18%), by 1.12 eV at most, and only a higher one for 25. It found one for 1 of the 2 that had none.", "In 14 random cases with no spin in the narrower cells, VASP's r²SCAN+rVV10 gave the saddles' heights over their two ends within 0.008 eV of this program's on average (1.0% of their mean size), and 0.04 eV at worst."], "outcome": "The top is a saddle that was converged on DFT's forces, with a negative curvature along its mode. DFT relaxations from its two sides gave the structures before and after it. Those could stop at 0.05 eV/Å, so either may be a shelf and no true minimum.", "top_above_the_reactants_eV": {"covered": {"rev-vdW-DF2": 0.61, "r²SCAN+rVV10": 0.75, "optB88-vdW": 0.64, "RPBE": 1.04, "range": "0.43 eV, 57% of their mean size (0.14 eV without RPBE)"}, "clean": {"rev-vdW-DF2": 1.02, "r²SCAN+rVV10": 1.0, "optB88-vdW": 1.11, "RPBE": 1.32}}, "top_above_the_free_molecule_eV": {"covered": {"rev-vdW-DF2": 0.25, "r²SCAN+rVV10": 0.38, "optB88-vdW": 0.17, "RPBE": 1.26, "range": "1.09 eV, 212% of their mean size (0.21 eV without RPBE)", "signs": "agree"}, "clean": {"rev-vdW-DF2": 0.63, "r²SCAN+rVV10": 0.59, "optB88-vdW": 0.61, "RPBE": 1.54}}, "top_above_the_products_eV": {"covered": {"rev-vdW-DF2": 1.45, "r²SCAN+rVV10": 1.76, "optB88-vdW": 1.48, "RPBE": 1.67, "range": "0.31 eV, 19% of their mean size (0.31 eV without RPBE)"}, "clean": {"rev-vdW-DF2": 1.79, "r²SCAN+rVV10": 1.96, "optB88-vdW": 1.72, "RPBE": 1.68}}, "reaction_energy_eV": {"covered": {"rev-vdW-DF2": -0.84, "r²SCAN+rVV10": -1.0, "optB88-vdW": -0.84, "RPBE": -0.63, "range": "0.37 eV, 45% of their mean size (0.16 eV without RPBE)", "signs": "agree"}, "clean": {"rev-vdW-DF2": -0.77, "r²SCAN+rVV10": -0.96, "optB88-vdW": -0.62, "RPBE": -0.36}}, "rise_of_the_top_from_the_clean_face_eV": {"rev-vdW-DF2": -0.38, "r²SCAN+rVV10": -0.21, "optB88-vdW": -0.44, "RPBE": -0.28, "range": "0.23 eV, 70% of their mean size (0.23 eV without RPBE)", "signs": "agree"}, "rates": {"about": "By transition-state theory, at kT/h over the highest in free energy of the top and the two sides, with no tunnelling, diffusion or count of equivalent paths. Where two fragments meet, a constant is per site, and is to be multiplied by both coverages. The adsorbate's atoms vibrate harmonically on a rigid slab, with imaginary modes and those under 50 cm⁻¹ raised to that, which understates the entropy of what is loosely bound. They leave out the layer's own vibrations and the entropy of its arrangements.", "°C": [200, 300, 400], "forward": {"rev-vdW-DF2_zero_point_change_to_the_top_eV": -0.03, "rev-vdW-DF2_prefactor_over_the_top_at_300_°C_per_s": "1.4e+12", "log10_rate_constant_per_s": {"rev-vdW-DF2": [5.9, 7.0, 7.8], "r²SCAN+rVV10": [4.4, 5.8, 6.8], "optB88-vdW": [5.7, 6.8, 7.7], "RPBE": [1.3, 3.3, 4.6], "range": [4.6, 3.7, 3.2], "range_without_RPBE": [1.5, 1.2, 1.0]}}, "backward": {"rev-vdW-DF2_zero_point_change_to_the_top_eV": -0.01, "rev-vdW-DF2_prefactor_over_the_top_at_300_°C_per_s": "3.6e+12", "log10_rate_constant_per_s": {"rev-vdW-DF2": [-2.8, -0.1, 1.8], "r²SCAN+rVV10": [-6.0, -2.8, -0.5], "optB88-vdW": [-3.1, -0.3, 1.6], "RPBE": [-5.1, -2.0, 0.2], "range": [3.2, 2.7, 2.3], "range_without_RPBE": [3.2, 2.7, 2.3]}}, "from_the_gas": {"about": "Of an ideal gas that is trapped at every collision, and then either leaves or takes this step, on 15 sites a nm².", "collisions_per_site_and_s_at_10_Pa": [6900.0, 6300.0, 5800.0], "log10_chance_per_collision": {"rev-vdW-DF2": [-6.7, -6.1, -5.6], "r²SCAN+rVV10": [-8.1, -7.2, -6.6], "optB88-vdW": [-5.9, -5.4, -5.0], "RPBE": [-17.5, -14.9, -13.1], "range": [11.6, 9.5, 8.1], "range_without_RPBE": [2.2, 1.8, 1.6]}}}, "in_rev-vdW-DF2": {"apart": {"SiHCl3*": "no bond to the slab", "Cl*": "Cl to 1 Si", "SiHCl2*": "Si to 1 Si"}, "along_the_path": {"before": {"eV_against_the_top_on_the_structures_mesh": -0.59, "parting_Cl1–Si2_Å": 2.05, "bonded": "no bond to the slab"}, "top": {"eV_against_the_top_on_the_structures_mesh": 0.0, "parting_Cl1–Si2_Å": 2.26, "bonded": "Si to 1 Si"}, "after": {"eV_against_the_top_on_the_structures_mesh": -1.42, "parting_Cl1–Si2_Å": 3.85, "bonded": "Cl to 1 Si; Si to 1 Si"}}, "at_the_top": {"bonds_to_the_slab_Å": {"Si2–Si(l)": [2.47]}, "own_bonds_Å": {"Cl1–Si2": 2.26, "Si2–H3": 1.48, "Si2–Cl4": 2.22, "Si2–Cl5": 2.1}, "bader_charge_e": -0.48, "bader_charges_e": {"Cl1": -0.69, "Si2": 2.24, "H3": -0.6, "Cl4": -0.7, "Cl5": -0.73}, "work_function_eV": {"the_layer_alone": 5.13, "with_it": 5.67}, "wavenumbers_cm-1": "64i 29 42 45 79 101 124 137 201 313 337 466 715 917 2163", "structure_Å": "Cl1 0.00 0.00 4.94; Si2 0.54 -2.18 5.14; H3 0.91 -1.89 6.55; Cl4 2.25 -3.60 5.01; Cl5 -1.23 -3.28 5.37; Si(l) 0.56 -2.22 2.67"}}, "notes": ["SiHCl3* is taken as it lands from the gas, with no full bond from its Si to the slab. A form with one may be much lower, and may be the one in which it lands on another face.", "The two faces' tops are bound in unlike ways, so their difference includes a change of path.", "In RPBE the reactant lies above the free molecule at this structure, so barriers and rates from that state mean little there."], "run_times": ["a search for a fragment's layers with the learned potential PET-MAD (134 atoms): 4,875 s on 16 vCPUs (AMD EPYC).", "anneals by molecular dynamics, and relaxations with a learned potential, and not DFT (126 atoms): 145 s on one shared H100.", "relaxations with a learned potential, and not DFT (126 atoms): 2 s on one shared H100.", "rev-vdW-DF2 relaxation of a slab in our DFT code, 2 runs (126 atoms): 55 to 87 s each on 16 vCPUs (AMD EPYC).", "rev-vdW-DF2 single point on a slab in our DFT code, with a search for lower electronic states, 4 runs (126 to 131 atoms): 41 to 632 s each on 16 vCPUs (AMD EPYC, Intel Xeon).", "a search for a fragment's poses with the learned potential PET-MAD (131 atoms): 709 s on 16 vCPUs (AMD EPYC).", "a search for a step's saddles with the learned potential PET-MAD (131 atoms): 1,648 s on 16 vCPUs (Intel Xeon).", "rev-vdW-DF2 search for a saddle and its ends in our DFT code, with the learned potential PET-MAD choosing the steps (131 atoms): 1,113 s on 16 vCPUs (Intel Xeon).", "r²SCAN+rVV10 single point on a slab in our DFT code, with a search for lower electronic states, 2 runs (126 to 131 atoms): 177 to 258 s each on 16 vCPUs (AMD EPYC).", "optB88-vdW single point on a slab in our DFT code, with a search for lower electronic states, 2 runs (126 to 131 atoms): 75 to 83 s each on 16 vCPUs (AMD EPYC).", "RPBE single point on a slab in our DFT code, with a search for lower electronic states, 2 runs (126 to 131 atoms): 59 to 68 s each on 16 vCPUs (AMD EPYC).", "rev-vdW-DF2 force constants of an adsorbate by finite differences in our DFT code (131 atoms): 606 s on 16 vCPUs (AMD EPYC)."]}